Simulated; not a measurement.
{"formula": "SrRh4Sn6", "space_group": "I-42m", "property": "electric field gradients and quadrupole couplings", "method": {"name": "r²SCAN", "program": "dft", "known_error": "In our tests on 74 crystals, 83 quadrupole couplings of various elements lay typically 10% from the measured ones, and within 25% four times in five, though small ones can be far off."}, "notes": ["The gradients are for atoms at rest. Vzz is the tensor's principal value of largest size. A coupling is the size of eQVzz/h, for the isotope's tabulated quadrupole moment Q (Stone, IAEA, INDC(NDS)-0833, 2021). A site's number counts its element's sites in the structure's order.", "Spin–orbit coupling is left out, which can move the gradients at and beside Sn. In our tests it moved some heavy elements' by next to nothing, and Bi's in Bi₂Se₃ by over half."], "caution": "Some of these results are doubtful; see the notes after them.", "values": {"sites": {"Sr": {"Vzz_1e21_V_per_m2": 8.3, "asymmetry": 0.0, "Vzz_axis": "along c", "isotope": "87Sr", "quadrupole_coupling_size_MHz": 61.2, "highest_NQR_line_MHz": 10.2}, "Rh": {"Vzz_1e21_V_per_m2": -4.92, "asymmetry": 0.62}, "Sn1": {"Vzz_1e21_V_per_m2": 28.2, "asymmetry": 0.18}, "Sn2": {"Vzz_1e21_V_per_m2": -25.0, "asymmetry": 0.11}}}, "structure": {"cell": {"a": 7.005, "c": 9.675}, "sites": [["Sr", "2a", 0, 0, 0], ["Rh", "8i", 0.1766, 0.1766, 0.4181], ["Sn", "4c", 0, 0.5, 0], ["Sn", "8i", 0.1726, 0.1726, 0.6993]], "relaxed_in": "r²SCAN", "starting_structure": "a calculated one from the Open Quantum Materials Database"}, "ground_state": {"method": "r²SCAN", "program": "dft", "energy_above_hull_meV_per_atom": 0, "magnetic_order": "none"}, "notes_on_the_results": {"notes": ["At Rh, Sn1 and Sn2, a coarser mesh of k-points may change the gradient by up to a quarter, or by 0.04 × 10²¹ V/m² where it is small."]}, "run_times": {"this_property": ["r²SCAN single point with electric field gradients (11 atoms, 9×9×9 k-mesh): 17 s on 16 vCPUs (Intel Xeon).", "r²SCAN single point with electric field gradients (11 atoms, 7×7×7 k-mesh): 26 s on 4 vCPUs (AMD EPYC).", "Together these used 6.3 vCPU-minutes."]}}